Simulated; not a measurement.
{"formula": "Rb2TlAsF6", "space_group": "R3", "property": "orbital make-up of the electronic states", "method": {"name": "r²SCAN, with Löwdin's projections of the states", "program": "our DFT code", "known_error": "In our tests on 61 crystals, our DFT code and VASP agreed within 0.05 eV on a centre and 1 point on a share nine times in ten, but another choice of orbitals often changes a share by 10 to 60% of itself, and typically moves a centre by 0.1 eV, or by 0.3 for an early metal's d and 0.7 for a metal's p."}, "notes": ["Our DFT code projects the states on free atoms' orbitals, made orthogonal by Löwdin's method, and our own script averages over energy, so counts and shares are approximate.", "A shell's centre is the mean energy of the middle 80% of its filled states, over all its element's atoms, and its marks are the means around their 10% and 90% points. Its count includes its share of the bonds, so a formally empty shell has one too.", "What a shell has below the lowest energy that is counted, as in the 2s bands of N, O and F, is left out, so its count can be short.", "Energies are from the valence-band top, and states are counted down to −12 eV, or −17 for Rb 4p, Tl 6s and As 4s. A shell may have gaps between its marks, so its centre is a mean and needn't be a level. Weight in a distant band can pull a mark far out, and the centre too.", "The shares of the highest filled and the lowest empty state are means over any states that are degenerate with them. Those within 0.3 eV can differ, since a flatter band nearby can outweigh that state.", "The rest of the states lies in shells that aren't named, such as most elements' outer s, or in no orbital, as between the atoms. Most metals' empty p shells aren't projected on, so their neighbours' counts and shares take in part of that weight.", "These states are calculated without spin–orbit coupling, which would split Rb 4p and Tl 6p.", "The remaining notes are on the crystal's structure and ground state.", "Without spin–orbit coupling, the gap in r²SCAN of a halide of Tl or Pb is typically about 10% too narrow.", "With spin–orbit coupling a gap in r²SCAN is usually too narrow, so it needn't be nearer the real one than the gap without."], "structure": {"cell": {"a": 6.772, "c": 14.969}, "sites": [["Rb", "3a", 0, 0, 0], ["Rb", "3a", 0, 0, 0.4942], ["Tl", "3a", 0, 0, 0.2506], ["As", "3a", 0, 0, 0.7452], ["F", "9b", 0.023, 0.4149, 0.0194], ["F", "9b", 0.0438, 0.8116, 0.8193]], "relaxed_in": "r²SCAN", "starting_structure": "a calculated one from the Open Quantum Materials Database"}, "values": {"filled_shells": {"Rb 4p": {"electrons_per_atom": 6.0, "centre_eV": -9.27, "lower_mark_eV": -9.5, "upper_mark_eV": -9.1}, "Tl 6s": {"electrons_per_atom": 1.8, "centre_eV": -2.54, "lower_mark_eV": -5.2, "upper_mark_eV": -0.4}, "Tl 6p": {"electrons_per_atom": 0.5, "centre_eV": -2.93, "lower_mark_eV": -7.9, "upper_mark_eV": -0.4}, "As 4s": {"electrons_per_atom": 1.6, "centre_eV": -7.49, "lower_mark_eV": -10.6, "upper_mark_eV": -0.6}, "As 4p": {"electrons_per_atom": 1.3, "centre_eV": -5.18, "lower_mark_eV": -6.3, "upper_mark_eV": -1.5}, "F 2p": {"electrons_per_atom": 5.6, "centre_eV": -3.54, "lower_mark_eV": -6.2, "upper_mark_eV": -2.0}}, "shares_within_0.3_eV_of_the_valence_band_top_percent": {"F 2p": 49, "Tl 6s": 25, "As 4s": 12, "Tl 6p": 6, "As 4p": 6, "the rest": 2}, "shares_within_0.3_eV_of_the_conduction_band_bottom_percent": {"Tl 6p": 42, "As 4p": 23, "F 2p": 9, "As 4s": 1, "the rest": 24}, "shares_of_the_highest_filled_state_percent": {"F 2p": 47, "Tl 6s": 24, "As 4s": 13, "As 4p": 8, "Tl 6p": 7, "the rest": 2}, "shares_of_the_lowest_empty_state_percent": {"Tl 6p": 40, "As 4p": 20, "F 2p": 10, "As 4s": 1, "the rest": 29}}, "ground_state": {"method": "r²SCAN", "program": "our DFT code", "energy_above_hull_meV_per_atom": 59, "magnetic_order": "none"}, "notes_on_the_results": {"notes": ["The highest energy at which Rb 4p holds most of the states is −9.10 eV, and the next band begins 2.65 eV above that."]}, "run_times": {"this_property": ["Our DFT code, r²SCAN single point with density of states (10 atoms, 5×5×5 k-mesh, 10×10×10 k-mesh for the density of states): 54 s on 16 vCPUs (Intel Xeon)."]}}